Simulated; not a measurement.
{"formula": "Be2PN3", "space_group": "Cmc2_1", "property": "point defect", "of": {"defect": "O on N's site", "site": ["N", "8b", 0.16, 0.1733, 0.3794]}, "method": {"name": "HSE06 supercell at one k-point, with the atoms held where r²SCAN left them after a search in PBEsol, and corrected for its size", "program": "VASP 6.6.1, with our DFT code for the band gap and the permittivities, and pydefect 0.10.1 for the correction"}, "notes": ["Only the nearest neighbours are listed, so longer bonds may be left out.", "The remaining notes are on the crystal's structure and ground state.", "The gap in r²SCAN is typically 20 to 30% too narrow, by our tests."], "caution": "Some of these results are doubtful; see the notes after them.", "structure": {"cell": {"a": 8.428, "b": 4.873, "c": 4.564}, "sites": [["Be", "8b", 0.1714, 0.1613, 0], ["P", "4a", 0, 0.3236, 0.484], ["N", "4a", 0, 0.3509, 0.8554], ["N", "8b", 0.16, 0.1733, 0.3794]], "relaxed_in": "r²SCAN", "starting_structure": "a calculated one, made by putting other elements into a structure from the Materials Project or the Crystallography Open Database and relaxing it with the learned potential PET-OMat"}, "values": {"host_band_gap_eV": 6.33, "stable_charges": null, "transition_levels": [{"charges": "+1/-1", "above_valence_band_eV": 4.83, "below_conduction_band_eV": 1.5}, {"charges": "-1/-3", "above_valence_band_eV": null, "below_conduction_band_eV": null}]}, "ground_state": {"method": "r²SCAN", "program": "our DFT code", "energy_above_hull_meV_per_atom": 0, "magnetic_order": "none"}, "notes_on_the_results": {"notes": ["Charges from +1 to −3 were calculated, in a supercell of 96 atoms whose images lie 9.7 Å apart. There, at one mean-value k-point, away from Γ, VASP relaxed 20 defect structures with PBEsol, and then, with r²SCAN, the best at each charge that the defect held. A relaxation stops, often at its first step in the second functional, once it is predicted to gain under 4 meV more in the first or 8 meV in the second, and that gain is counted. One that runs out of steps may have up to 50 meV left. The size correction (after Kumagai and Oba) uses a static permittivity of 8.3 to 9.4 by axis. Of two sites it is on the one that is lowest at a charge of +1, by 1.00 eV in PBEsol. Its other charges were started only there, and on another site its levels may differ.", "VASP then ran HSE06 on five of the defect's structures and on the perfect cell, with the atoms held. Those are the states that were stable in r²SCAN or might become so, and the hybrid hasn't tested any other charge. The valence-band top is the perfect cell's highest level, moved by r²SCAN's step from its k-point to the true top, and the gap of 6.3 eV is HSE06's by our DFT code.", "The study in r²SCAN has these doubts. At a charge of −3, but for the move of the conduction-band bottom to HSE06's, electrons are bound hardly more deeply than in the perfect crystal, if at all, and may lie on the host. So that charge isn't counted. Whether a charge more negative than −1 is stable isn't known, since that turns on an energy that this method can't give. The hybrid ran only on its structures, so a level beside a charge of −3 isn't settled here either.", "As the Fermi level rises through the gap, the defect's charge seems to go from +1 to −1, then −3. (+1/−1) lies 4.83 eV above the valence-band top and 1.50 eV below the conduction-band bottom. It takes more than one electron at once (negative U), and there the charge 0 lies 0.44 eV higher. (−1/−3) isn't settled, and came out 6.15 eV above the valence-band top and 0.18 eV below the conduction-band bottom. It takes more than one electron at once (negative U), and there the charge −2 lies 0.13 eV higher.", "Counting from the valence-band top, the study from r²SCAN's energies, in the same gap, has (+1/−1) at 4.93 eV; (−1/−3) at 6.19 eV. Not all of that study's levels are settled.", "At a charge of +1, it has 1 P at 1.63 Å and 3 Be at 1.83 to 1.86 Å, where N had 1 P at 1.61 Å and 3 Be at 1.73 Å. At a charge of −1, it has 3 Be at 1.52 to 1.58 Å, where N had 1 P at 1.61 Å and 3 Be at 1.73 Å (of which 1 P is now 2.43 Å away), and lies 0.8 Å off the site. At a charge of −3, it has 3 Be at 1.52 to 1.62 Å, where N had 1 P at 1.61 Å and 3 Be at 1.73 Å (of which 1 P is now 2.26 Å away), and lies 0.6 Å off the site.", "That near the conduction-band bottom, and at so high a charge, (−1/−3) may not lie in the gap at all, given the error of the correction for the cell's size.", "HSE06 often makes so wide a gap too narrow, by a few tenths of an eV or, in the widest, by over 2 eV, so levels may lie further from one edge or both than is given, and one just inside the true gap may be missed."], "on_the_method": {"known_error": "Twenty donors' levels were 0.13 eV from measured ones on average, but the eight deeper than 0.1 eV were 0.3 off and the worst 1.2."}}, "run_times": {"this_property": ["Our DFT code, r²SCAN single point (12 atoms, 90 k-points): 3 s on 4 vCPUs (AMD EPYC 9R45).", "Our DFT code, HSE06 single point with band energies (12 atoms, 64 k-points, bands at 4 k-points): 15 s on 16 vCPUs (AMD EPYC).", "Our DFT code, r²SCAN single point with band energies (12 atoms, 216 k-points, bands at 4 k-points): 4 s on 4 vCPUs (AMD EPYC 9R45).", "Our DFT code, r²SCAN DFPT Γ-point phonons, permittivity and Born charges with their ground state (12 atoms, 90 k-points, further k-points of its own for the field's response): 14 s on 16 vCPUs (AMD EPYC).", "pydefect, finite-size charge corrections, 25 runs: 2 s each on 4 vCPUs, summing to 50 s.", "Its runs, timed or not, include those on the perfect crystal, and the semilocal search for the defect's structures."]}}